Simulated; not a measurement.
{"material": "HfNi₂Si₂ on AlGaN₂(000-1)", "family": "contacts to nitride semiconductors", "design": {"semiconductor": "AlGaN2", "face": "(000-1)", "contact": "HfNi2Si2"}, "name": "HfNi₂Si₂ on AlGaN₂(000-1)", "semiconductor": "AlGaN2", "semiconductor_face": "(000-1)", "contact": "HfNi2Si2", "contact_structure": "relaxed from COD 1539240", "contact_space_group": "I4/mmm", "spin": "none, so any magnetic order is left out", "terminating_element": null, "segregated_element": null, "method": "Periodic cells of alternating semiconductor and contact, each with two interfaces and its own orientation of the contact, which takes the strain. The learned potential PET-MAD chose each cell's endings and arrangement. Our DFT code then relaxed all but the semiconductor's middle in r²SCAN (PAW, 480 eV). A barrier joins r²SCAN's Fermi level to the bulk's HSE06 band edges through the electrostatic potential in that middle, with spin–orbit coupling in the valence edge. It is the named face's, and the interface energy is the mean of that face's and the opposite one's. The interface energy is against the bulk semiconductor and the strained contact, whose strain energy is the learned potential's, at the chemical potentials given, which are in the middle of any range that is left free, and against the pure element for any added atoms. That with no reservoir has each cell at the potentials that favour it least, of those that the two crystals allow with the difference between the two mixed elements held as given. A relaxation has settled once its forces are under 0.12 eV/Å and the next step promises under 0.03 eV, or once they are under 0.35 eV/Å and two steps have gained under 0.03 eV.", "check_against_measurements": {"summary": "This method failed its comparison with measurements on such contacts. Against published electron barriers of 13 contacts on GaN and AlN, it was 1.16 eV off (root mean square), though studies of n-type and p-type layers differ by more than that among themselves. Within one study, the difference between two contacts was 1.00 eV off, which is worse than the 0.42 eV of predicting none. AlGaN₂, BN, most compounds and interface energies are unchecked. That comparison came before the search was made to favour stoichiometric faces, and a rerun of most of its cases was still worse than predicting none. The calculated gaps of GaN and AlN are 3.15 and 5.61 eV, against a measured 3.43 (Liu et al., MRS Proceedings) and 6.02 (Physical Review B 82, 075208, 2010). So these values are this method's, and aren't known to be a real contact's.", "properties": {}}, "notes": ["across this face the ordered alloy is a stack of pure planes, and each face is tried with only three of its four endings, so which parent compound's layer the contact meets, and a surplus of up to a plane, needn't be a preference", "on this polar face the barrier is rough, as the potential's slope in the semiconductor's middle is followed in a straight line to the face", "every interface is clean and at 0 K; the search lets the outer 3 to 4 Å of each crystal mix, which for a reactive metal can take up most or all of the contact, as that may be only 11 Å thick", "the search is short and can miss the lowest arrangement, and the barriers have no image lowering or band bending", "the k-mesh is shifted to leave out the zone's centre, so states at a band's very edge aren't sampled; a negative barrier means that the Fermi level lies in the band, and its size is rough", "VASP supplied the band edges' small steps from the k-mesh to the true extrema, and the spin–orbit shift", "the two mixed elements' chemical potentials differ as the energies of formation of AlN and GaN do, or as nearly as the contact allows", "in choosing the cells, any more or less N than a stoichiometric face has was priced at whichever end of the semiconductor's range of chemical potentials favours it least", "AlGaN₂ is an ordered crystal, which stands for the alloy with equal parts", "the search could add or remove outer atoms, so the element that meets the contact needn't be the one that usually ends this face"], "caution": "Some of these results are doubtful; see the notes after them.", "electron_barrier_eV": 1.2, "hole_barrier_eV": 2.98, "hse06_band_gap_eV": 4.18, "interface_energy_J_per_m2": 0.52, "interface_energy_with_no_reservoir_J_per_m2": 2.3, "values_are": "means over the cells", "cells_without_a_result": 0, "barrier_standard_error_eV": 0.19, "barrier_standard_error_is": "from the 0.27 eV by which such a contact's cells usually scatter", "chemical_potentials_against_the_elements_eV": {"Al": -2.6, "Ga": -0.65, "N": -0.65, "Hf": -1.29, "Ni": -0.65, "Si": -0.65}, "cells": [{"contact_face": "(110)", "contact_strains_percent": [3.5, -2.0], "area_angstrom2": 25.7, "formula": "Al12Ga12Hf6N27Ni10Si12", "electron_barrier_eV": 1.02, "hole_barrier_eV": 3.16, "interface_energy_J_per_m2": 0.38, "rough_electron_barrier_at_the_opposite_face_eV": 1.35, "k_mesh": [6, 6, 1], "largest_force_eV_per_angstrom": 0.034, "relaxation_settled": true, "thickest_mixed_layer_angstrom": 0.0, "contact_atoms": 28, "contact_atoms_over_3.6_angstrom_from_the_semiconductors": 18, "structure_from_the_learned_potential": {"lattice_angstrom": [[4.718, 2.724, 0.0], [-4.718, 2.724, 0.0], [-0.709, -0.407, 36.708]], "species": ["Si", "Hf", "Si", "Ni", "Ni", "Hf", "Si", "Si", "N", "N", "N", "Ga", "Ga", "N", "N", "Ga", "N", "Al", "Al", "Al", "N", "N", "N", "Ga", "Ga", "Ga", "N", "N", "N", "Al", "Al", "Al", "N", "N", "N", "Ga", "Ga", "Ga", "N", "N", "N", "Al", "Al", "Al", "N", "N", "N", "Ga", "Ga", "Ga", "N", "N", "N", "Al", "Al", "Al", "N", "N", "N", "Si", "Si", "Hf", "Ni", "Ni", "Hf", "Si", "Si", "Ni", "Ni", "Hf", "Si", "Si", "Ni", "Ni", "Hf", "Si", "Si", "Ni", "Ni"], "cartesian_positions_angstrom": [[0.912, 3.662, -13.706], [-0.868, 1.312, -13.697], [2.058, 1.677, -13.704], [-3.279, 2.668, -12.4], [-0.893, 3.993, -12.4], [1.575, 2.722, -11.156], [0.006, -0.067, -10.587], [-1.619, 2.754, -10.59], [-0.14, 3.684, -9.864], [-1.422, 0.991, -10.009], [-3.166, 3.482, -9.867], [-1.561, 0.913, -7.945], [-3.148, 3.628, -7.895], [1.588, 2.731, -7.306], [-1.575, 2.713, -7.279], [-0.004, 3.63, -7.892], [-0.008, 0.004, -7.278], [-1.572, 2.719, -5.369], [-0.003, 0.002, -5.369], [1.58, 2.726, -5.379], [-3.145, 3.633, -4.826], [-1.574, 0.906, -4.816], [0.003, 3.63, -4.826], [-3.145, 3.632, -2.846], [-1.573, 0.908, -2.846], [0.0, 3.632, -2.846], [-1.573, 2.724, -2.178], [0.0, 0.0, -2.178], [1.573, 2.724, -2.178], [-1.573, 2.724, -0.286], [0.0, 0.0, -0.286], [1.573, 2.724, -0.286], [-3.145, 3.632, 0.286], [-1.573, 0.908, 0.286], [0.0, 3.632, 0.286], [-3.145, 3.632, 2.252], [-1.573, 0.908, 2.252], [0.0, 3.632, 2.252], [-1.573, 2.724, 2.919], [0.0, 0.0, 2.919], [1.573, 2.724, 2.919], [-1.572, 2.725, 4.799], [0.001, -0.0, 4.799], [1.574, 2.725, 4.801], [-3.146, 3.631, 5.397], [-1.57, 0.909, 5.396], [-0.001, 3.632, 5.397], [-0.004, 3.634, 7.338], [1.571, 0.906, 7.338], [-1.568, 0.912, 7.337], [1.575, 2.727, 8.018], [-1.576, 2.727, 8.045], [-0.001, 5.446, 8.045], [1.597, 2.739, 9.872], [-1.577, 2.713, 9.909], [4.705, 2.728, 9.91], [0.007, 3.618, 10.504], [1.563, 0.923, 10.506], [-1.573, 0.909, 10.536], [0.162, 3.337, 12.312], [1.393, 1.202, 12.314], [3.124, 3.624, 12.692], [0.774, 4.994, 13.716], [-1.582, 3.624, 13.717], [0.775, 2.264, 15.185], [3.715, 2.622, 15.155], [-2.166, 1.91, 15.157], [-1.582, 3.626, 16.444], [0.775, 4.99, 16.445], [3.134, 3.625, 17.777], [1.348, 1.275, 17.764], [0.204, 3.255, 17.763], [0.777, 4.987, 19.071], [-1.583, 3.625, 19.073], [0.771, 2.259, 20.378], [3.706, 2.639, 20.383], [-2.153, 1.889, 20.383], [-1.583, 3.627, 21.678], [0.778, 4.985, 21.68]]}, "structure_relaxed_in_r2scan": {"lattice_angstrom": [[4.718, 2.724, 0.0], [-4.718, 2.724, 0.0], [-0.744, -0.437, 36.7]], "species": ["Si", "Hf", "Si", "Ni", "Ni", "Hf", "Si", "Si", "N", "N", "N", "Ga", "Ga", "N", "N", "Ga", "N", "Al", "Al", "Al", "N", "N", "N", "Ga", "Ga", "Ga", "N", "N", "N", "Al", "Al", "Al", "N", "N", "N", "Ga", "Ga", "Ga", "N", "N", "N", "Al", "Al", "Al", "N", "N", "N", "Ga", "Ga", "Ga", "N", "N", "N", "Al", "Al", "Al", "N", "N", "N", "Si", "Si", "Hf", "Ni", "Ni", "Hf", "Si", "Si", "Ni", "Ni", "Hf", "Si", "Si", "Ni", "Ni", "Hf", "Si", "Si", "Ni", "Ni"], "cartesian_positions_angstrom": [[0.939, 3.689, -13.704], [-0.802, 1.355, -13.656], [2.09, 1.691, -13.705], [-3.224, 2.659, -12.38], [-0.881, 4.049, -12.382], [1.552, 2.707, -11.195], [-0.007, -0.051, -10.603], [-1.614, 2.742, -10.604], [-0.16, 3.699, -9.858], [-1.394, 1.011, -9.964], [-3.167, 3.459, -9.864], [-1.561, 0.915, -7.97], [-3.151, 3.622, -7.919], [1.583, 2.729, -7.302], [-1.578, 2.712, -7.262], [-0.011, 3.632, -7.916], [-0.012, 0.002, -7.262], [-1.576, 2.718, -5.376], [-0.005, 0.001, -5.376], [1.576, 2.726, -5.393], [-3.147, 3.635, -4.808], [-1.576, 0.905, -4.8], [0.001, 3.629, -4.809], [-3.145, 3.632, -2.846], [-1.573, 0.908, -2.846], [0.0, 3.632, -2.846], [-1.573, 2.724, -2.178], [0.0, 0.0, -2.178], [1.573, 2.724, -2.178], [-1.573, 2.724, -0.286], [0.0, 0.0, -0.286], [1.573, 2.724, -0.286], [-3.145, 3.632, 0.286], [-1.573, 0.908, 0.286], [0.0, 3.632, 0.286], [-3.145, 3.632, 2.252], [-1.573, 0.908, 2.252], [0.0, 3.632, 2.252], [-1.573, 2.724, 2.919], [0.0, 0.0, 2.919], [1.573, 2.724, 2.919], [-1.573, 2.725, 4.81], [0.0, 0.0, 4.81], [1.573, 2.725, 4.813], [-3.146, 3.632, 5.388], [-1.571, 0.91, 5.386], [-0.001, 3.633, 5.388], [-0.003, 3.634, 7.348], [1.572, 0.907, 7.348], [-1.569, 0.912, 7.346], [1.576, 2.727, 7.999], [-1.575, 2.726, 8.019], [-0.001, 5.447, 8.019], [1.595, 2.738, 9.886], [-1.574, 2.717, 9.916], [4.71, 2.729, 9.915], [0.005, 3.627, 10.46], [1.569, 0.918, 10.46], [-1.568, 0.912, 10.498], [0.173, 3.324, 12.277], [1.39, 1.215, 12.277], [3.124, 3.62, 12.675], [0.772, 4.993, 13.66], [-1.584, 3.623, 13.657], [0.771, 2.259, 15.21], [3.713, 2.613, 15.125], [-2.168, 1.912, 15.125], [-1.582, 3.624, 16.423], [0.774, 4.988, 16.413], [3.133, 3.625, 17.759], [1.351, 1.26, 17.754], [0.206, 3.264, 17.753], [0.78, 4.987, 19.077], [-1.58, 3.623, 19.072], [0.781, 2.26, 20.361], [3.712, 2.634, 20.385], [-2.152, 1.894, 20.387], [-1.584, 3.63, 21.695], [0.778, 4.975, 21.693]]}}, {"contact_face": "(001)", "contact_strains_percent": [3.5, -0.4], "area_angstrom2": 42.8, "formula": "Al19Ga20Hf13N44Ni18Si18", "electron_barrier_eV": 1.38, "hole_barrier_eV": 2.81, "interface_energy_J_per_m2": 0.67, "rough_electron_barrier_at_the_opposite_face_eV": 1.83, "k_mesh": [6, 4, 1], "largest_force_eV_per_angstrom": 0.024, "relaxation_settled": true, "thickest_mixed_layer_angstrom": 0.3, "contact_atoms": 49, "contact_atoms_over_3.6_angstrom_from_the_semiconductors": 30, "structure_from_the_learned_potential": {"lattice_angstrom": [[4.718, 2.724, 0.0], [-6.291, 5.448, 0.0], [-2.565, -0.721, 36.937]], "species": ["Ni", "Ni", "Ni", "Ni", "Ni", "Ni", "Si", "Si", "Si", "Hf", "Hf", "Hf", "N", "N", "N", "N", "N", "Ga", "Ga", "Ga", "N", "N", "N", "Ga", "Ga", "N", "Al", "Al", "Al", "Al", "Al", "N", "N", "N", "N", "N", "Ga", "Ga", "Ga", "Ga", "Ga", "N", "N", "N", "N", "N", "Al", "Al", "Al", "Al", "Al", "N", "N", "N", "N", "N", "Ga", "Ga", "Ga", "Ga", "Ga", "N", "N", "N", "N", "N", "Al", "Al", "Al", "Al", "Al", "N", "N", "N", "N", "N", "Ga", "Ga", "Ga", "Ga", "Ga", "N", "N", "N", "N", "N", "Al", "Al", "Al", "Al", "N", "Hf", "N", "N", "N", "N", "Hf", "Hf", "Hf", "Si", "Si", "Si", "Ni", "Ni", "Ni", "Ni", "Ni", "Ni", "Si", "Si", "Si", "Hf", "Hf", "Hf", "Si", "Si", "Si", "Ni", "Ni", "Ni", "Ni", "Ni", "Ni", "Si", "Si", "Si", "Hf", "Hf", "Hf", "Si", "Si", "Si"], "cartesian_positions_angstrom": [[0.442, 1.731, -12.826], [-2.092, 6.25, -12.872], [1.652, 5.26, -12.766], [2.907, 3.041, -12.851], [-4.419, 4.687, -12.675], [-0.634, 4.116, -12.418], [-3.997, 6.649, -11.681], [-1.312, 2.139, -11.43], [0.028, 5.856, -11.006], [-1.543, 8.114, -10.706], [-2.419, 4.654, -10.682], [1.261, 3.38, -10.482], [-4.656, 6.652, -9.967], [1.305, 5.848, -9.775], [-1.48, 1.113, -9.898], [-1.369, 6.244, -9.826], [1.585, 2.753, -7.32], [-4.655, 6.404, -7.984], [3.172, 3.696, -7.907], [-1.523, 6.325, -7.872], [-6.255, 5.466, -7.355], [-3.143, 5.414, -7.342], [-1.584, 2.739, -7.234], [-0.078, 3.636, -8.049], [-3.215, 3.531, -7.863], [-0.034, 5.386, -7.185], [-3.15, 5.443, -5.396], [-1.568, 2.729, -5.349], [-0.007, 5.429, -5.325], [0.009, 0.007, -5.402], [1.574, 2.732, -5.396], [-4.716, 6.358, -4.841], [-3.149, 3.636, -4.808], [-1.586, 6.363, -4.826], [3.151, 3.627, -4.829], [0.007, 3.617, -4.79], [-4.718, 6.356, -2.846], [-3.145, 3.632, -2.846], [-1.573, 6.356, -2.846], [3.145, 3.632, -2.846], [0.0, 3.632, -2.846], [-3.145, 5.448, -2.178], [-1.573, 2.724, -2.178], [0.0, 5.448, -2.178], [0.0, 0.0, -2.178], [1.573, 2.724, -2.178], [-3.145, 5.448, -0.286], [-1.573, 2.724, -0.286], [0.0, 5.448, -0.286], [0.0, 0.0, -0.286], [1.573, 2.724, -0.286], [-4.718, 6.356, 0.286], [-3.145, 3.632, 0.286], [-1.573, 6.356, 0.286], [3.145, 3.632, 0.286], [0.0, 3.632, 0.286], [-4.718, 6.356, 2.252], [-3.145, 3.632, 2.252], [-1.573, 6.356, 2.252], [3.145, 3.632, 2.252], [0.0, 3.632, 2.252], [-3.145, 5.448, 2.919], [-1.573, 2.724, 2.919], [0.0, 5.448, 2.919], [0.0, 0.0, 2.919], [1.573, 2.724, 2.919], [-3.145, 5.443, 4.799], [-1.567, 2.727, 4.808], [0.008, 5.44, 4.801], [-0.004, 0.003, 4.799], [1.57, 2.735, 4.801], [-4.721, 6.366, 5.364], [-3.141, 3.622, 5.404], [-1.566, 6.348, 5.364], [3.139, 3.64, 5.403], [-0.0, 3.632, 5.436], [1.558, 0.93, 7.292], [-1.562, 6.334, 7.292], [-3.141, 3.616, 7.353], [3.132, 3.646, 7.352], [0.015, 3.642, 7.407], [-3.165, 5.455, 7.934], [-1.578, 8.155, 7.932], [1.592, 2.712, 8.077], [-0.002, 5.473, 8.077], [-1.565, 2.73, 8.13], [-1.561, 8.046, 9.764], [-3.25, 5.525, 9.767], [1.668, 2.631, 9.976], [-0.033, 5.581, 9.976], [-4.835, 6.264, 10.499], [-1.503, 2.766, 10.282], [-1.71, 6.306, 10.498], [-3.243, 3.835, 10.615], [3.27, 3.446, 10.617], [0.294, 3.804, 10.592], [-2.846, 5.032, 12.482], [4.517, 3.185, 12.478], [0.819, 4.103, 12.633], [-1.485, 2.767, 13.313], [-0.422, 6.388, 13.416], [2.182, 1.88, 13.416], [-4.609, 5.498, 14.686], [-2.254, 6.865, 14.685], [-3.291, 3.236, 14.696], [2.736, 3.691, 14.694], [0.33, 2.309, 14.704], [-0.974, 4.566, 14.704], [-0.157, 0.492, 15.931], [-2.79, 5.054, 15.934], [0.889, 4.136, 15.911], [-1.476, 2.77, 17.061], [2.191, 1.863, 17.057], [-0.427, 6.399, 17.054], [-0.163, 0.491, 18.22], [-2.789, 5.044, 18.225], [0.877, 4.129, 18.205], [0.354, 2.316, 19.429], [-2.251, 6.853, 19.444], [-3.322, 3.221, 19.422], [2.714, 3.677, 19.427], [-4.625, 5.482, 19.448], [-0.948, 4.594, 19.441], [-1.489, 2.774, 20.641], [2.194, 1.857, 20.638], [-0.418, 6.397, 20.691], [-2.786, 5.049, 21.817], [0.88, 4.114, 21.762], [-0.177, 0.494, 21.787], [-1.546, 2.795, 22.929], [2.24, 1.877, 22.932], [-0.353, 6.356, 23.003]]}, "structure_relaxed_in_r2scan": {"lattice_angstrom": [[4.718, 2.724, 0.0], [-6.291, 5.448, 0.0], [-2.554, -0.778, 36.911]], "species": ["Ni", "Ni", "Ni", "Ni", "Ni", "Ni", "Si", "Si", "Si", "Hf", "Hf", "Hf", "N", "N", "N", "N", "N", "Ga", "Ga", "Ga", "N", "N", "N", "Ga", "Ga", "N", "Al", "Al", "Al", "Al", "Al", "N", "N", "N", "N", "N", "Ga", "Ga", "Ga", "Ga", "Ga", "N", "N", "N", "N", "N", "Al", "Al", "Al", "Al", "Al", "N", "N", "N", "N", "N", "Ga", "Ga", "Ga", "Ga", "Ga", "N", "N", "N", "N", "N", "Al", "Al", "Al", "Al", "Al", "N", "N", "N", "N", "N", "Ga", "Ga", "Ga", "Ga", "Ga", "N", "N", "N", "N", "N", "Al", "Al", "Al", "Al", "N", "Hf", "N", "N", "N", "N", "Hf", "Hf", "Hf", "Si", "Si", "Si", "Ni", "Ni", "Ni", "Ni", "Ni", "Ni", "Si", "Si", "Si", "Hf", "Hf", "Hf", "Si", "Si", "Si", "Ni", "Ni", "Ni", "Ni", "Ni", "Ni", "Si", "Si", "Si", "Hf", "Hf", "Hf", "Si", "Si", "Si"], "cartesian_positions_angstrom": [[0.416, 1.766, -12.821], [-2.119, 6.286, -12.853], [1.618, 5.302, -12.762], [2.868, 3.076, -12.859], [-4.468, 4.726, -12.664], [-0.693, 4.132, -12.428], [-4.033, 6.691, -11.7], [-1.322, 2.167, -11.454], [-0.034, 5.859, -11.031], [-1.544, 8.137, -10.691], [-2.499, 4.668, -10.715], [1.264, 3.46, -10.476], [-4.652, 6.673, -9.969], [1.278, 5.826, -9.8], [-1.473, 1.135, -9.906], [-1.417, 6.246, -9.844], [1.605, 2.749, -7.294], [-4.653, 6.416, -7.996], [3.17, 3.706, -7.917], [-1.526, 6.317, -7.892], [-6.253, 5.466, -7.357], [-3.145, 5.41, -7.338], [-1.595, 2.743, -7.222], [-0.079, 3.63, -8.07], [-3.219, 3.523, -7.885], [-0.036, 5.396, -7.18], [-3.152, 5.44, -5.406], [-1.568, 2.731, -5.356], [-0.007, 5.429, -5.336], [0.009, 0.006, -5.414], [1.578, 2.734, -5.4], [-4.717, 6.357, -4.827], [-3.148, 3.637, -4.795], [-1.587, 6.362, -4.816], [3.156, 3.63, -4.812], [0.009, 3.62, -4.78], [-4.718, 6.356, -2.846], [-3.145, 3.632, -2.846], [-1.573, 6.356, -2.846], [3.145, 3.632, -2.846], [0.0, 3.632, -2.846], [-3.145, 5.448, -2.178], [-1.573, 2.724, -2.178], [0.0, 5.448, -2.178], [0.0, 0.0, -2.178], [1.573, 2.724, -2.178], [-3.145, 5.448, -0.286], [-1.573, 2.724, -0.286], [0.0, 5.448, -0.286], [0.0, 0.0, -0.286], [1.573, 2.724, -0.286], [-4.718, 6.356, 0.286], [-3.145, 3.632, 0.286], [-1.573, 6.356, 0.286], [3.145, 3.632, 0.286], [0.0, 3.632, 0.286], [-4.718, 6.356, 2.252], [-3.145, 3.632, 2.252], [-1.573, 6.356, 2.252], [3.145, 3.632, 2.252], [0.0, 3.632, 2.252], [-3.145, 5.448, 2.919], [-1.573, 2.724, 2.919], [0.0, 5.448, 2.919], [0.0, 0.0, 2.919], [1.573, 2.724, 2.919], [-3.145, 5.443, 4.808], [-1.565, 2.728, 4.816], [0.009, 5.44, 4.81], [-0.004, 0.002, 4.808], [1.571, 2.736, 4.81], [-4.72, 6.367, 5.355], [-3.138, 3.623, 5.396], [-1.564, 6.348, 5.356], [3.141, 3.643, 5.396], [0.002, 3.633, 5.428], [1.562, 0.934, 7.297], [-1.556, 6.333, 7.297], [-3.131, 3.614, 7.364], [3.137, 3.654, 7.363], [0.015, 3.641, 7.417], [-3.16, 5.457, 7.913], [-1.572, 8.155, 7.91], [1.596, 2.716, 8.057], [0.005, 5.472, 8.059], [-1.559, 2.732, 8.121], [-1.551, 8.045, 9.759], [-3.245, 5.531, 9.762], [1.673, 2.638, 9.981], [-0.025, 5.578, 9.983], [-4.832, 6.276, 10.466], [-1.492, 2.769, 10.328], [-1.698, 6.299, 10.466], [-3.238, 3.839, 10.571], [3.278, 3.447, 10.567], [0.302, 3.806, 10.582], [-2.851, 5.014, 12.48], [4.493, 3.19, 12.477], [0.78, 4.08, 12.654], [-1.516, 2.752, 13.31], [-0.453, 6.371, 13.407], [2.152, 1.867, 13.41], [-4.635, 5.488, 14.667], [-2.277, 6.857, 14.672], [-3.317, 3.225, 14.694], [2.714, 3.684, 14.694], [0.304, 2.297, 14.711], [-0.999, 4.555, 14.718], [-0.18, 0.478, 15.912], [-2.822, 5.047, 15.911], [0.862, 4.122, 15.894], [-1.502, 2.757, 17.044], [2.168, 1.856, 17.025], [-0.444, 6.387, 17.011], [-0.174, 0.484, 18.206], [-2.809, 5.043, 18.207], [0.852, 4.119, 18.193], [0.332, 2.308, 19.428], [-2.267, 6.848, 19.428], [-3.345, 3.215, 19.399], [2.694, 3.668, 19.407], [-4.645, 5.467, 19.441], [-0.973, 4.58, 19.429], [-1.518, 2.763, 20.615], [2.176, 1.845, 20.608], [-0.439, 6.383, 20.665], [-2.799, 5.033, 21.772], [0.861, 4.106, 21.732], [-0.201, 0.473, 21.747], [-1.567, 2.782, 22.921], [2.213, 1.856, 22.916], [-0.392, 6.349, 22.99]]}}], "notes_on_the_results": {"notes": ["in cell 2 one or more of the contact's atoms have at least four N neighbours, as in their nitride, which the mixed layer's thickness can miss; the barrier is that of this reacted interface", "in cells 1 and 2 the two interfaces together hold much more N than the semiconductor's formula gives, as the search could add and remove atoms; a real contact with less N to draw on could have another barrier", "the search could add or remove atoms at the chemical potentials given, as if from a reservoir, and the interface energy includes what that gained; had the two crystals been their only source, with pure elements left over or the alloy's proportions shifted, the same cells would give 2.30 J/m², or less if those elements reacted in turn"]}, "run_times": ["structure search with the learned potential PET-MAD, 2 runs (79 to 132 atoms): 350 to 906 s each on 16 vCPUs (AMD EPYC, Intel Xeon).", "r²SCAN relaxation in our DFT code, 2 runs (79 to 132 atoms): 129 to 242 s each on 16 vCPUs (AMD EPYC).", "r²SCAN single point in our DFT code (79 atoms): 296 s on 16 vCPUs (AMD EPYC).", "r²SCAN single point in our DFT code (132 atoms): 305 s on 16 vCPUs (AMD EPYC)."]}